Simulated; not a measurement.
{"material": "amorphous Sn₇₀Si₁₆Zn₁₄ oxide", "nominal_atomic_percent": {"O": 65.03, "Si": 5.59, "Sn": 24.48, "Zn": 4.9}, "how_its_cells_were_made": "The learned potential PET-MAD-S 1.6 cooled 6 melts of about 101 atoms (starting temperature 3200 to 3700 K) at 69 to 81 K/ps, with its pressure corrected to DFT's, to 45% of their starting temperature, and then to 300 K in a few ps. VASP, in r²SCAN+rVV10 without spin, then relaxed each glass's atoms and volume at 0 K. Springs kept the hot anions from pairing. So fast a quench leaves more disorder than a real glass has, and the composition may really crystallise or unmix.", "cells": 6, "density": {"method": "The volume that VASP's r²SCAN+rVV10 gave after the learned potential's quench.", "known_error": "It was 4% from the measured density (root mean square) in 45 oxide glasses and dense films.", "g_per_cm3": 5.8}, "thermal_conductivity": {"method": "Calculated by the harmonic theory of Allen and Feldman, in r²SCAN+rVV10 without spin, by our plane-wave PAW DFT code. That relaxed each cell's atoms again at its volume, to 0.003 eV/Å, and found its force constants by perturbation theory, at 500 eV and Γ. They were interpolated to 4×4×4 wavevectors, with the long-ranged forces of the Born charges. A mode's diffusivity sums its couplings to the others by the heat flux, and we gave that sum's delta function a Gaussian's standard deviation of 1.1 to 1.2 meV, which is four spacings of the lower half of the modes. The modes have Bose–Einstein statistics, and the structure is frozen at every temperature. Anharmonicity, the long free paths of sound waves, any electrons' heat and a film's interfaces are left out.", "known_error": "It usually reads low, and it failed its check on films. For about 55 bulk oxide glasses at room temperature, it gave a median 0.8 of the measured value, and 0.65 to 1.1 for eight in ten. About a quarter of those were measured as diffusivities, which we multiplied by our own heat capacities. For 19 oxide and nitride films the median was 0.8 too, but that range was 0.5 to 1.6, and it predicted the changes between one laboratory's films no better than assuming none. In–Zn and In–Ga–Zn oxides read 0.45 to 0.75, and no oxide of Hf or Zr could be checked. Other temperatures are nearly unchecked, and the cold values can be much lower still, as Si₃N₄'s was at 100 K.", "numerical_tests": "In tests on three to fourteen oxide cells each, other k-points, a higher cutoff or HSE06 moved the value at 300 K by under 2%. Twice the atoms moved Al₂O₃'s by 2%, and SiO₂'s by −1 ± 8%. VASP's force constants, with our own sum, agreed within 3% in two cells.", "at_300_k_w_per_m_k": 0.725, "its_standard_error_over_the_cells": 0.01, "by_cell_at_300_k_w_per_m_k": {"1": 0.752, "2": 0.724, "3": 0.727, "4": 0.757, "5": 0.712, "6": 0.676}, "thermal_diffusivity_at_300_k_mm2_per_s": 0.304, "by_temperature_w_per_m_k": {"100 K": 0.404, "150 K": 0.533, "200 K": 0.621, "250 K": 0.682, "300 K": 0.725, "400 K": 0.778, "500 K": 0.807, "600 K": 0.825}}, "minimum_thermal_conductivity": {"method": "Cahill and Pohl's formula, for comparison, with the speeds of sound from Voigt's averages of VASP's r²SCAN+rVV10 elastic constants. For those a learned potential proposed how the ions follow a strain.", "known_error": "For about 75 oxides and nitrides, the value at 300 K was a median 1.0 times the measured one, and 0.7 to 1.6 for eight in ten. Such cells' Young's moduli average about a fifth under the measured ones, so the speeds are probably a tenth low.", "longitudinal_and_transverse_speeds_km_per_s": [5.27, 2.73], "at_300_k_w_per_m_k": 0.97, "at_high_temperature_w_per_m_k": 1.1}, "thermodynamics": {"method": "Our harmonic sums over the same r²SCAN+rVV10 modes of our DFT code, at constant volume.", "known_error": "They weren't checked against measurements. They leave out anharmonicity, expansion, the glass transition and the configurational entropy.", "heat_capacity_j_per_g_k": {"100 K": 0.171, "150 K": 0.255, "200 K": 0.321, "250 K": 0.373, "300 K": 0.411, "400 K": 0.463, "500 K": 0.493, "600 K": 0.512}, "vibrational_entropy_at_300_k_j_per_k_and_mole_of_atoms": 19.1, "zero_point_energy_mev_per_atom": 73.7}, "vibrations": {"method": "Our sums over the same harmonic r²SCAN+rVV10 modes and Allen–Feldman diffusivities of our DFT code, with the cells pooled. A participation ratio is 1 where all atoms share a mode's energy equally.", "known_error": "They weren't checked against measurements. In four cells of various glasses, VASP's wavenumbers agreed within about 5 cm⁻¹ (root mean square). So small a cell describes the lowest band poorly, and overstates a localised mode's participation ratio.", "columns": ["per cent of the modes", "their mean diffusivity in mm²/s", "per cent of the conductivity at 300 K", "their mean participation ratio at Γ", "per cent of the infrared intensity at Γ, by the Born charges of every cell"], "by_wavenumber_per_cm": {"0 to 100": [8.5, 0.582, 22.2, 0.25, 1.0], "100 to 200": [18.7, 0.405, 32.8, 0.34, 5.0], "200 to 300": [16.8, 0.284, 19.2, 0.39, 11.6], "300 to 400": [11.5, 0.189, 7.8, 0.3, 12.9], "400 to 500": [11.5, 0.193, 6.9, 0.25, 15.0], "500 to 600": [11.8, 0.225, 6.9, 0.26, 18.4], "600 to 700": [8.3, 0.162, 2.9, 0.16, 10.1], "700 to 800": [5.0, 0.088, 0.8, 0.08, 6.6], "800 to 900": [3.6, 0.049, 0.2, 0.06, 5.8], "900 to 1000": [2.6, 0.06, 0.2, 0.05, 7.6], "1000 to 1100": [1.4, 0.085, 0.1, 0.04, 5.2], "1100 to 1200": [0.2, 0.035, 0.0, 0.02, 0.7]}}, "dielectric_response": {"method": "Perturbation theory in r²SCAN+rVV10 by our DFT code, on a shifted 2×2×2 mesh, with the ions' part from the harmonic modes at Γ. One soft mode can dominate that part in a cell, so these are medians over every cell.", "known_error": "These weren't themselves checked against measurements. In 356 oxide cells both constants were a median 2% above those of a method in VASP, whose static constant erred by about 25% against measured oxides. That one was 1.6 to 1.8 times too high for five of nine films with much La or Zr, and only 0.4 to 0.6 of the four highest measured constants, those of Nb₂O₅, SrTa₂O₆, LaLuO₃ and a bismuth borate.", "electronic_dielectric_constant": 3.92, "static_dielectric_constant": 12.2, "mean_born_charges_e": {"O": -1.99, "Si": 3.4, "Sn": 4.04, "Zn": 2.25}}, "run_times": ["r²SCAN+rVV10 relaxation, perturbation theory with a field and Allen–Feldman sums in our DFT code, 6 runs (100 to 103 atoms): 541 to 690 s each on 16 vCPUs (AMD EPYC)."]}